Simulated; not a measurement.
{"formula": "CsRb3Cu2P2", "space_group": "Pm", "property": "spin–orbit splittings at the band edges", "method": {"name": "r²SCAN with spin–orbit coupling", "program": "dft", "known_error": "In our tests on 11 semiconductors with no atom heavier than tellurium, r²SCAN's split-off energies were typically 5% under the measured ones (in Carrier and Wei, arXiv:cond-mat/0403409), while its gaps are usually too narrow, and its spin splittings have had only one test against measurement (Sakano et al., arXiv:1205.3005)."}, "notes": ["The bands, and so the gap, were made self-consistent with spin–orbit coupling, with no atom moved.", "The remaining notes are on the crystal's structure and ground state.", "The gap in r²SCAN+rVV10 is typically 20 to 30% too narrow, by our tests."], "values": {"r²SCAN_gap_without_the_coupling_eV": 1.19, "r²SCAN_gap_with_the_coupling_eV": 1.18, "valence_top_at": "Γ", "conduction_bottom_at": "Γ", "valence_spin_splitting_meV": 0, "valence_spin_splitting_coefficient_α_eV_Å": "under 0.05", "conduction_spin_splitting_meV": 0, "conduction_spin_splitting_coefficient_α_eV_Å": "under 0.05"}, "structure": {"cell": {"a": 6.184, "b": 5.979, "c": 6.722, "beta": 109.26}, "sites": [["Cs", "1a", 0, 0, 0], ["Rb", "1a", 0.3483, 0, 0.6754], ["Rb", "1b", 0.0833, 0.5, 0.3527], ["Rb", "1b", 0.7417, 0.5, 0.6782], ["Cu", "2c", 0.5469, 0.2513, 0.1801], ["P", "1a", 0.7464, 0, 0.4125], ["P", "1b", 0.3427, 0.5, 0.9486]], "relaxed_in": "r²SCAN+rVV10", "starting_structure": "a calculated one from the Open Quantum Materials Database"}, "ground_state": {"method": "r²SCAN+rVV10", "program": "dft", "energy_above_hull_meV_per_atom": 5, "magnetic_order": "none"}, "notes_on_the_results": {"notes": ["Without the coupling, neither edge is a threefold level that lies clear of the other bands, so no split-off energy is given.", "Spins at the valence edge: the band's two branches lie within 1 meV of each other. Near Γ they have no splitting that is linear in k, or one with a coefficient under 0.05 eV Å. The fit gives about 0.013, which is too small to be resolved here.", "Spins at the conduction edge: the band's two branches lie within 1 meV of each other. Near Γ they have no splitting that is linear in k, or one with a coefficient under 0.05 eV Å. The fit gives about 0.047, which is too small to be resolved here."]}, "run_times": {"this_property": ["r²SCAN single point, 2 runs (8 atoms): 9 s (36 k-points) and 23 s (180 k-points) on 4 vCPUs (Intel Xeon).", "r²SCAN single point with band energies, 2 runs (8 atoms, 36 k-points): 19 s (bands at 20 k-points) and 26 s (bands at 113 k-points) on 4 vCPUs (Intel Xeon).", "r²SCAN+SOC single point with band energies (8 atoms, 36 k-points, with a search for the band edges over many further k-points): 48 s on 16 vCPUs (Intel Xeon).", "Together these used 18 vCPU-minutes."]}}